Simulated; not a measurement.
{"film": "amorphous In–Ga–Zn oxide (In:Ga:Zn = 3:2:1)", "defect": "one H in an oxygen vacancy", "method": "Plane-wave PAW DFT in VASP 6.6.1, with the potentials In_d, Ga_d_GW, Zn, O and H, at 450 eV, in a periodic amorphous cell of about 72 metal atoms, made self-consistent at the one k-point (¼, ¼, ¼). Each run begins with a rough one in PBEsol, which in a charged cell gives a BRMIX warning, as it starts from neutral atoms. Every run is a single point at a structure that r²SCAN relaxed in our DFT code, in a cell that a learned potential had quenched. A defect's structure is a minimum from a search about one site. It needn't be the lowest there, nor its charge the stable one. The cell has one defect for about 100 O, and a uniform background cancels any charge. Its O are matched to the perfect film's by the least movement, which also names any vacant site, and a distance from the defect is from the nearest of that site and its H. r²SCAN and LAK are meta-GGAs, and HSE06 is a screened hybrid. A quadrupole coupling, as NMR sees it, is C_Q = eQV_zz/h, where V_zz is the largest principal value in size of the electric field gradient at the nucleus, with the atoms at rest and no spin. η is that tensor's asymmetry, from 0 to 1, and near 1 the sign of C_Q means little. Q is 2.85783 for ²H, −25.58 for ¹⁷O, 772 for ¹¹⁵In, 107 for ⁷¹Ga and 122 for ⁶⁷Zn, in mb (Pyykkö, Mol. Phys. 116, 1328, 2018), the last good to 8%. The cores are frozen, so their polarisation is left out. The atoms described are any H, any hydroxyl's O, the nearest metal to any H on metal and, where electrons are trapped, the nearby metal or pair of metals whose spheres gain most s electrons in r²SCAN. Beside an H, those must also match the metals that hold the electrons in our DFT code. If that leaves no O or no metal, the most changed one is added, which is that within 4 Å whose 1s level the defect moves most, up or down. In, Ga and Zn count as bonded to O within 2.65, 2.35 and 2.5 Å, and to H within 2.45, 2.2 and 2.25, and H to O within 1.3.", "film's_making": "The film is modelled by 8 cubic, periodic and stoichiometric cells of 174 atoms, with no surface and no hydrogen of their own. A learned potential cooled each from a melt, at 10 K/ps from 1,900 to 700 K, at no pressure. r²SCAN relaxed the cells to zero pressure, though a cube keeps a shear stress of about 1 GPa, and aged them: it put a vacancy (neutral, and +2) or a proton at each O, or a hydride beside each metal atom, relaxed, undid that and relaxed again, and kept any form that was over 0.04 eV lower with no O–O or metal–metal bond. A wider search can still find lower ones. A sputtered or ALD film isn't made so, and its structure may differ.", "known_errors": "Against PySCF's r²SCAN with all electrons in 11 small molecules, the gradients at In, Ga and Zn were on average 10 to 12% too small with the usual potentials, and 2 to 4% with semicore ones, which free the next s and p shells. With either they were about 4% too small at O, and 3% too large at H. In four cells of amorphous InGaZnO₄, semicore potentials raised In's by 10%, Ga's by 9% and Zn's by 4%. No value here is corrected for that. In five defects' cells with the usual potentials, a cutoff of 600 eV or four k-points moved an element's in r²SCAN by under 1% on average. No larger cell was tried, and no second code has repeated a film.", "lab_check": "Against seven measured couplings of Zn, Ga and O in crystalline oxides and hydroxides, r²SCAN's median miss was 20%, which misses our bar of 15%, LAK's 20% and HSE06's 18%. r²SCAN's were 20 to 26% too small at three Ga, 43% at the one Zn, and up to 17% too large at three O. With semicore potentials, which we tried afterwards, its median miss was 18%. We found none at In or H, or in a film.", "series": "Quadrupole couplings: single H atoms in oxygen vacancies in amorphous In–Ga–Zn oxide (In:Ga:Zn = 3:2:1)", "cell": {"name": "cell 6, site 108", "atoms_with_no_defect": "In36 Ga24 Zn12 O102", "side_Å": 13.09, "film's_density_g/cm³": 6.15}, "charge": "+1", "hydrogen_is": "H on metal", "metals_about_the_vacant_site_in_the_perfect_film": "InGa2", "atoms_within_4_Å_of_the_defect_or_described_below,_by_their_numbers_in_this_cell,_xyz_in_Å": "the vacant site: -0.43 0.18 -0.43; H 173: 0.00 0.00 0.00; Ga 58: 0.02 -0.97 1.24; O 122: -1.58 0.72 -1.59; Ga 41: -0.40 1.91 -0.52; In 17: -0.37 -0.39 -2.91; O 113: 0.55 -1.87 -1.77; O 76: 1.44 2.22 -0.42; O 147: 1.67 -0.69 2.03; O 72: -0.98 2.40 1.15; O 139: -1.59 -0.86 2.12; Ga 49: -3.33 0.18 -1.34; O 170: 0.46 -2.84 1.02; O 128: -0.65 3.19 -1.88; O 109: 1.24 0.90 -3.24; O 93: -3.78 0.51 0.41; Zn 61: -0.27 -3.42 -0.86; O 168: -3.43 -1.68 -1.15; In 34: -2.98 2.00 1.59; In 24: -3.24 -1.87 1.20; In 22: 2.56 -2.53 1.34; In 23: 2.72 1.76 -2.08; Ga 44: 3.16 0.35 2.29", "nuclei": [{"nucleus": "²H of atom 173", "is": "an H on metal", "neighbours_(and_how_many_O_each_metal_has)": "Ga at 1.57 Å (3 O), Ga at 2.02 Å (4 O); nearest O at 2.36 and 2.63 Å", "C_Q_MHz": {"r²SCAN": 0.088, "LAK": 0.091, "HSE06": 0.089}, "η": {"r²SCAN": 0.1, "LAK": 0.1, "HSE06": 0.11}}, {"nucleus": "¹⁷O of atom 128", "is": "the most changed O within 4 Å", "neighbours_(and_how_many_O_each_metal_has)": "Ga at 1.82 Å (4 O), Ga at 1.89 Å (4 O), In at 2.08 Å (5 O)", "from_the_defect_Å": 3.35, "in_the_perfect_film": "Ga at 1.83 Å (4 O), Ga at 1.87 Å (4 O), In at 2.13 Å (5 O)", "moved_from_there_Å": 0.23, "in_the_perfect_film_in_r²SCAN": {"C_Q_MHz": 5.71, "η": 0.07}, "C_Q_MHz": {"r²SCAN": 5.29, "LAK": 4.94, "HSE06": 5.49}, "η": {"r²SCAN": 0.06, "LAK": 0.07, "HSE06": 0.06}}, {"nucleus": "⁷¹Ga of atom 58", "is": "the nearest metal to an H on metal", "neighbours": "O at 1.84, 1.85 and 1.93 Å; H at 1.57 Å; nearest metal In at 2.98 Å", "from_the_defect_Å": 1.57, "in_the_perfect_film": "O at 1.85, 1.85, 1.88 and 1.91 Å; nearest metal In at 3.03 Å", "moved_from_there_Å": 0.22, "in_the_perfect_film_in_r²SCAN": {"C_Q_MHz": 18.7, "η": 0.63}, "C_Q_MHz": {"r²SCAN": 24.6, "LAK": 24.4, "HSE06": 25.1}, "η": {"r²SCAN": 0.16, "LAK": 0.15, "HSE06": 0.14}}], "other_atoms_within_4_Å": {"columns": "the atom (and its neighbours), its distance from the defect in Å, C_Q in MHz in the perfect film in r²SCAN, the same here in r²SCAN, LAK and HSE06, and η here in r²SCAN", "rows": ["O 122 (InGa2) 1.73 5.07 6.83 6.44 7.06 0.39", "Ga 41 (4 O and 1 H, was 4 O) 1.73 10.3 17.0 17.2 17.9 0.48", "In 17 (5 O) 2.55 -187 134 134 141 0.72", "O 113 (InGaZn) 2.63 6.15 5.90 5.62 6.06 0.12", "O 76 (In2Ga) 2.68 4.76 5.39 5.03 5.62 0.25", "O 147 (InGa2) 2.71 -5.12 4.43 -4.13 4.70 0.99", "O 72 (In2Ga) 2.78 5.60 5.55 5.13 5.81 0.44", "O 139 (In2Ga) 2.79 5.15 5.62 5.25 5.89 0.34", "Ga 49 (4 O) 3.04 -12.5 9.6 9.7 9.9 0.89", "O 170 (In2GaZn) 3.05 2.51 1.97 -1.84 2.16 0.91", "O 109 (In2Ga) 3.35 5.86 5.73 5.33 5.98 0.19", "O 93 (In2GaZn, was InGaZn) 3.46 3.79 2.29 2.04 2.47 0.82", "Zn 61 (5 O) 3.54 30.7 26.0 26.5 26.1 0.68", "O 168 (In2Ga) 3.60 4.12 4.48 4.20 4.71 0.37", "In 34 (5 O) 3.73 -213 -153 -152 -162 0.90", "In 24 (6 O, was 5 O) 3.84 -170 -133 -132 -139 0.80", "In 22 (6 O) 3.84 -107 125 123 132 0.34", "In 23 (5 O) 3.85 166 206 204 215 0.47", "Ga 44 (4 O) 3.91 -21.2 20.8 20.9 21.5 0.93"]}, "run_times": ["r²SCAN ground state, with core levels and field gradients, in VASP, 2 runs (174 atoms): 574 to 683 s each on 16 vCPUs (AMD EPYC, Intel Xeon).", "LAK ground state, with core levels and field gradients, in VASP (174 atoms): 819 s on 16 vCPUs (AMD EPYC).", "HSE06 ground state, with core levels and field gradients, in VASP (174 atoms): 3,281 s on 16 vCPUs (AMD EPYC)."]}